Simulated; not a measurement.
{"formula": "CsCe2Cl6", "space_group": "P-31m", "property": "effective masses", "method": {"name": "r²SCAN+U without spin–orbit coupling or phonons, as the bare bands' conductivity masses, averaged over each edge's carriers at 300 K", "program": "The DFT code and BoltzTraP2 26.3.1"}, "notes": ["A carrier's mass is the harmonic mean over directions.", "The distance to the next band is the least at one k-point, among the states within 0.1 eV of the edge.", "The masses are averaged over magnetic domains.", "A density-of-states mass is that of one band with both spins which would hold as many carriers.", "The moments are held in their order, which a real crystal may have lost at 300 K. Another order, even of nearly the same energy, can halve or double a heavy mass.", "Values are capped at 50 mₑ. A heavier mass is only rough, and the interpolation's noise can make it far too light.", "These masses can depend strongly on the U, and with the same U two codes differed by a quarter in one of our tests. Real carriers in such a crystal may hop as small polarons, which are left out.", "The remaining notes are on the crystal's structure and ground state.", "In our tests on UO₂, CeO₂ and CeF₃, the gap in r²SCAN+U was about 1 to 3 eV too narrow (against the measured gaps in Chen and Kaltsoyannis, J. Phys. Chem. C 126, 11426, 2022; Lukens et al., Chemical Science, 2023; and Itoh et al., Journal of Luminescence, 2009).", "r²SCAN+U can choose the wrong magnetic order, or give one to a crystal that really has none."], "caution": "Some of these results are doubtful; see the notes after them.", "values": {"electron_mass_mₑ": 8.8, "electron_masses_by_direction_mₑ": {"in the ab plane": 5.9, "along c": "over 50"}, "electron_density_of_states_mass_mₑ": 6.3, "effective_density_of_conduction_states_at_300_K_per_cm3": 3.9e+20, "conduction_bottom_at": "M", "distance_to_the_next_conduction_band_of_its_spin_eV": 0.38, "distance_to_the_conduction_bottom_of_the_other_spin_eV": 0.73, "hole_mass_mₑ": "over 50", "hole_masses_by_direction_mₑ": {"in the ab plane": "over 50", "along c": "over 50"}, "hole_density_of_states_mass_mₑ": 16, "effective_density_of_valence_states_at_300_K_per_cm3": 1.5e+21, "valence_top_at": "M", "distance_to_the_next_valence_band_of_its_spin_eV": 0.97, "distance_to_the_valence_top_of_the_other_spin_eV": "over 3"}, "structure": {"cell": {"a": 7.549, "c": 7.362}, "sites": [["Cs", "1a", 0, 0, 0], ["Ce", "2d", "1/3", "2/3", 0.5], ["Cl", "6k", 0.3745, 0, 0.2846]], "relaxed_in": "r²SCAN+U (U = 1 eV on Ce)", "starting_structure": "a calculated one from the Alexandria database"}, "ground_state": {"method": "r²SCAN+U", "program": "dft", "energy_above_hull_meV_per_atom": 47, "magnetic_order": "ferromagnetic", "kind_of_order_is_decided_in_this_method": false}, "notes_on_the_results": {"notes": ["Electrons, whose edge lies at M: 5.90 mₑ in the ab plane and 370 along c, with a harmonic mean of 8.78. Their density-of-states mass, that of one band with both spins which would hold as many carriers as all their valleys do, is 6.27 mₑ. At the edge's own wavevector, the next band of its spin lies 0.54 eV higher. Among the states within 0.1 eV of the edge, that vertical distance falls to about 0.38 eV. The other spin's edge lies about 0.73 eV higher.", "Holes, whose edge lies at M: 61 mₑ in the ab plane and 300 along c, with a harmonic mean of 83. Their density-of-states mass, that of one band with both spins which would hold as many carriers as all their valleys do, is 15.6 mₑ. At the edge's own wavevector, the next band of its spin lies 1.03 eV lower. Among the states within 0.1 eV of the edge, that vertical distance falls to about 0.97 eV. The other spin's edge lies about 5.40 eV lower.", "The gap of these bands, 0.14 eV, is well under HSE06's, 0.77, so their edges may be other states than the real ones, or have other shapes.", "The conduction band may be cerium's 4f, which r²SCAN misplaces.", "The remaining notes are on the crystal's structure and ground state.", "The crystal lies 47 meV per atom above another structure of this formula, one built by analogy with a form of KCe₂Cl₆, in space group C2/c.", "The lowest calculated mixture of competing phases rests on the fitted energy of Ce, with which that metal's compounds are usually off by 0.1 eV for each of its atoms, and seldom by over 0.3. Alloys and other metal-rich compounds of Ce are left out in r²SCAN+U, and one of them might lower the mixture.", "The magnetic order is undecided, since an order that lay near or below parallel spins in rougher runs has no final run on this structure.", "A distortion to a lower symmetry strains the crystal by up to 0.4% and shifts atoms by up to 0.05 Å, which is averaged out in the structure that is given."], "on_the_method": {"known_error": "We have no test on magnets or on bands as narrow as its electrons' and holes', whose masses depend strongly on the functional and the U, and whose real carriers often hop as small polarons."}}, "run_times": {"this_property": ["r²SCAN+U single point with band energies, 5 runs (9 atoms, 120 k-points, spin-polarised): from 47 s (bands at 1 k-point) to 91 s (bands at 307 k-points) on 16 vCPUs, summing to 6.1 min.", "BoltzTraP2, band interpolation and Boltzmann transport (9 atoms, 3 bands, 359 irreducible k-points): 4 s on 4 vCPUs (AMD EPYC).", "Together these used 98 vCPU-minutes."]}}